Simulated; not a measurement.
{"formula": "LaP5O14", "space_group": "Pmna", "property": "Bader charges", "method": {"name": "r²SCAN, with Bader's analysis of the density", "program": "our DFT code", "known_error": "In our tests on over 100 crystals, our DFT code's and VASP's mean charges of an element differed by 0.01 e in the median, and by about 0.3 e at most, in perchlorates, where our DFT code's match a calculation with all the electrons."}, "notes": ["Sites are numbered by element in the order of the structure's list, and are given only where an element's atoms differ by 0.05 e or more.", "A Bader charge is not an oxidation state: in a salt it's usually smaller, and in an alloy it also counts how the atoms share the space.", "Our own script averages the atoms' charges, and gives any maximum of the density on a bond between two like atoms of a non-metal or metalloid to those atoms.", "The remaining notes are on the crystal's structure and ground state.", "The gap in r²SCAN is typically 20 to 30% too narrow, by our tests."], "structure": {"cell": {"a": 13.205, "b": 8.855, "c": 9.172}, "sites": [["La", "4h", 0, 0.2231, 0.1893], ["P", "4e", 0.2066, 0, 0], ["P", "4f", 0.177, 0.5, 0], ["P", "4h", 0, 0.1871, 0.7516], ["P", "8i", 0.1635, 0.2645, 0.5507], ["O", "4h", 0, 0.0349, 0.6848], ["O", "4h", 0, 0.2105, 0.9108], ["O", "8i", 0.0935, 0.2861, 0.687], ["O", "8i", 0.1131, 0.2755, 0.4088], ["O", "8i", 0.1226, 0.4188, 0.1166], ["O", "8i", 0.1533, 0.0862, 0.1143], ["O", "8i", 0.2157, 0.1097, 0.5852], ["O", "8i", 0.2449, 0.3879, 0.5829]], "relaxed_in": "r²SCAN", "starting_structure": "a calculated one from the Materials Project"}, "values": {"mean_charges_e": {"La": 2.43, "P": 3.88, "O": -1.56}, "charges_of_unlike_sites_e": {"O1": -1.53, "O2": -1.54, "O3": -1.59, "O4": -1.53, "O5": -1.53, "O6": -1.53, "O7": -1.6, "O8": -1.6}, "mean_basin_volumes_Å3": {"La": 18.1, "P": 2.9, "O": 16.5}}, "ground_state": {"method": "r²SCAN", "program": "our DFT code", "energy_above_hull_meV_per_atom": 0, "magnetic_order": "none"}, "run_times": {"this_property": ["Our DFT code, r²SCAN single point with Bader charges (80 atoms, 36 k-points): 65 s on 16 vCPUs (AMD EPYC)."]}}